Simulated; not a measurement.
{"formula": "PdSeO3", "space_group": "C2/m", "property": "one free layer's structure and bands, and the energy to peel it off the crystal", "method": {"name": "r²SCAN+rVV10, with HSE06 for the gap that is marked so", "program": "dft", "known_error": "In our tests its exfoliation energies lay within the wide scatter of measurements for three crystals and 35% under the one measurement for a fourth, the gaps of 11 monolayers were on average a fifth narrower than tunnelling spectra give on a substrate (which itself narrows them), and the ionisation energies of three dichalcogenides were within 0.15 eV of the usual values on a substrate, so that with the narrow gaps their affinities came out 0.4 to 0.6 eV too large, while wide-gap BN's ionisation energy was 1.5 eV too small. Those tests were all without HSE06."}, "notes": ["Energies are for each Å² that the layer has in the crystal.", "The layer's values leave out spin–orbit coupling.", "The shortest contact between the crystal's layers is O–O.", "The layer was relaxed with about 14 Å of vacuum between its images, keeping its symmetry, and wasn't tested for distortions or unstable vibrations. Its cell is converged to about 0.3% by its stress, with any steps made between relaxations in fixed cells.", "The space group and the ground state are the bulk crystal's, as are the sizes of the errors in the later notes, though their warnings about the method hold for the layer too."], "caution": "Some of these results are doubtful; see the notes after them.", "values": {"exfoliation_energy_meV_per_Å2": 24.3, "exfoliation_energy_meV_per_atom": 57, "layer_band_gap_eV": 0.48, "layer_gap_is_direct": true, "layer_valence_top_at": "Γ", "layer_conduction_bottom_at": "Γ", "layer_band_gap_hse06_eV": 1.94, "layer_ionisation_energy_eV": 4.86, "layer_electron_affinity_eV": 4.38, "layer_magnetic_order": "none", "layer_thickness_between_outermost_nuclei_Å": 4.42, "layer_strain_when_freed_percent": {"least": -4.7, "greatest": 1.6}, "layer_spacing_in_the_crystal_Å": 6.23, "shortest_contact_between_layers_Å": 3.07}, "structure": {"free_layer": {"layer_group_in_its_standard_setting": "c2/m11", "cell": {"a": 4.773, "b": 4.773, "gamma": 97.81}, "columns": ["element", "x", "y", "height_Å"], "atoms": [["Pd", 0.0, 0.5, 0.0], ["Pd", 0.5, 0.0, 0.0], ["Se", 0.0065, 0.0065, -2.212], ["Se", 0.9935, 0.9935, 2.212], ["O", 0.049, 0.6713, -1.84], ["O", 0.6713, 0.049, -1.84], ["O", 0.1862, 0.1862, -0.827], ["O", 0.8138, 0.8138, 0.827], ["O", 0.3287, 0.951, 1.84], ["O", 0.951, 0.3287, 1.84]], "relaxed_in": "r²SCAN+rVV10"}, "bulk_crystal": {"cell": {"a": 6.582, "b": 7.082, "c": 7.017, "beta": 117.35}, "sites": [["Pd", "4e", 0.25, 0.25, 0], ["Se", "4i", 0.1691, 0, 0.3556], ["O", "4i", 0.1136, 0, 0.8655], ["O", "8j", 0.2244, 0.3083, 0.7096]], "relaxed_in": "r²SCAN+rVV10", "starting_structure": "a calculated one from the Materials Project"}}, "ground_state": {"method": "r²SCAN+rVV10", "program": "dft", "energy_above_hull_meV_per_atom": 7, "magnetic_order": "none"}, "notes_on_the_results": {"notes": ["Where the edges lie is less sure than the gap, since other valleys may come close.", "In HSE06, by the DFT code, at the same positions and without spin–orbit coupling, the layer's gap is 1.94 eV, direct or nearly so. The crystal's gap in HSE06 is 2.19 eV.", "The remaining notes are on the crystal's structure and ground state.", "In our tests on compounds of Rh, Ir, Pd, Pt or Au with oxygen or a halogen, so narrow a gap in r²SCAN+rVV10 was typically 45 to 65% narrower than HSE06's, which may itself be too wide."]}, "run_times": {"this_property": ["r²SCAN+rVV10 single point, 3 runs (10 atoms, 294 k-points): 7 to 11 s each on 16 vCPUs (AMD EPYC), summing to 26 s.", "r²SCAN+rVV10 single point, 2 runs (10 atoms, 49 k-points, cell with vacuum): 9 to 14 s each on 4 vCPUs (AMD EPYC).", "r²SCAN+rVV10 relaxation in a fixed cell, 6 runs (10 atoms, 49 k-points, cell with vacuum): from 7 s to 9 s (both of those: 5 steps) on 16 vCPUs (AMD EPYC), summing to 52 s.", "r²SCAN+rVV10 single point with band energies (10 atoms, 49 k-points, bands at 86 k-points, cell with vacuum): 11 s on 16 vCPUs (AMD EPYC).", "r²SCAN+rVV10 single point with band energies (10 atoms, 49 k-points, bands at 10 k-points, cell with vacuum): 13 s on 4 vCPUs (AMD EPYC).", "HSE06 single point with band energies, 2 runs (10 atoms, bands at 2 k-points): 27 s (128 k-points) and 36 s (36 k-points) on 16 vCPUs (AMD EPYC).", "Together these used 43 vCPU-minutes."]}}